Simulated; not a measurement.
{"formula": "Ni2Sc3B2N3", "space_group": "I4/mmm", "property": "Bader charges", "method": {"name": "r²SCAN, with Bader's analysis of the density", "program": "our DFT code", "known_error": "In our tests on over 100 crystals, our DFT code's and VASP's mean charges of an element differed by 0.01 e in the median, and by about 0.3 e at most, in perchlorates, where our DFT code's match a calculation with all the electrons."}, "notes": ["Sites are numbered by element in the order of the structure's list, and are given only where an element's atoms differ by 0.05 e or more.", "A Bader charge is not an oxidation state: in a salt it's usually smaller, and in an alloy it also counts how the atoms share the space.", "Our own script averages the atoms' charges, and gives any maximum of the density on a bond between two like atoms of a non-metal or metalloid to those atoms.", "Electrons between the atoms, as in an electride, count as an atom's unless the density has a maximum there."], "values": {"mean_charges_e": {"Ni": -0.18, "Sc": 1.84, "B": 0.5, "N": -2.05}, "charges_of_unlike_sites_e": {"Sc1": 1.88, "Sc2": 1.82, "N1": -1.89, "N2": -2.13}, "mean_basin_volumes_Å3": {"Ni": 11.0, "Sc": 9.1, "B": 6.3, "N": 13.8}}, "structure": {"cell": {"a": 3.276, "c": 19.261}, "sites": [["Ni", "4d", 0, 0.5, 0.25], ["Sc", "2a", 0, 0, 0], ["Sc", "4e", 0, 0, 0.3833], ["B", "4e", 0, 0, 0.1857], ["N", "2b", 0, 0, 0.5], ["N", "4e", 0, 0, 0.1108]], "relaxed_in": "r²SCAN", "starting_structure": "a calculated one from the Alexandria database"}, "ground_state": {"method": "r²SCAN", "program": "our DFT code", "energy_above_hull_meV_per_atom": 27, "magnetic_order": "none"}, "run_times": {"this_property": ["Our DFT code, r²SCAN single point with Bader charges (10 atoms, 1,125 k-points): 28 s on 4 vCPUs (AMD EPYC)."]}}